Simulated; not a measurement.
{"formula": "Na2Mg(SO4)2·16H2O", "space_group": "P-1", "property": "Bader charges", "method": {"name": "r²SCAN+rVV10, with Bader's analysis of the density", "program": "our DFT code", "known_error": "In our tests on over 100 crystals, our DFT code's and VASP's mean charges of an element differed by 0.01 e in the median, and by about 0.3 e at most, in perchlorates, where our DFT code's match a calculation with all the electrons."}, "notes": ["Sites are numbered by element in the order of the structure's list, and are given only where an element's atoms differ by 0.05 e or more.", "A Bader charge is not an oxidation state: in a salt it's usually smaller, and in an alloy it also counts how the atoms share the space.", "Our own script averages the atoms' charges, and gives any maximum of the density on a bond between two like atoms of a non-metal or metalloid to those atoms.", "The remaining notes are on the crystal's structure and ground state.", "The gap in r²SCAN+rVV10 is typically 20 to 30% too narrow, by our tests."], "values": {"mean_charges_e": {"Na": 0.9, "Mg": 1.78, "H": 0.63, "S": 4.07, "O": -1.33}, "charges_of_unlike_sites_e": {"O1": -1.43, "O2": -1.3, "O3": -1.31, "O4": -1.27, "O5": -1.26, "O6": -1.26, "O7": -1.42, "O8": -1.43, "O9": -1.3, "O10": -1.28, "O11": -1.25, "O12": -1.42}, "mean_basin_volumes_Å3": {"Na": 8.4, "Mg": 4.6, "H": 1.9, "S": 3.6, "O": 18.6}}, "structure": {"cell": {"a": 6.492, "b": 6.547, "c": 14.309, "alpha": 87.62, "beta": 79.43, "gamma": 65.73}, "sites": [["Na", "2i", 0.2503, 0.9476, 0.5494], ["Mg", "1a", 0, 0, 0], ["H", "2i", 0.0825, 0.9651, 0.8065], ["H", "2i", 0.144, 0.0712, 0.1662], ["H", "2i", 0.1736, 0.1979, 0.7229], ["H", "2i", 0.1841, 0.576, 0.667], ["H", "2i", 0.2055, 0.762, 0.3691], ["H", "2i", 0.1846, 0.5485, 0.9694], ["H", "2i", 0.1993, 0.5959, 0.0732], ["H", "2i", 0.2033, 0.997, 0.3492], ["H", "2i", 0.214, 0.422, 0.8344], ["H", "2i", 0.3223, 0.3722, 0.5401], ["H", "2i", 0.2878, 0.3315, 0.4399], ["H", "2i", 0.356, 0.0964, 0.9204], ["H", "2i", 0.4052, 0.9926, 0.7275], ["H", "2i", 0.4303, 0.5674, 0.642], ["H", "2i", 0.443, 0.8333, 0.9148], ["H", "2i", 0.4486, 0.4203, 0.85], ["S", "2i", 0.2387, 0.3927, 0.2449], ["O", "2i", 0.0116, 0.4883, 0.7543], ["O", "2i", 0.0253, 0.0533, 0.1394], ["O", "2i", 0.1179, 0.6632, 0.0213], ["O", "2i", 0.1603, 0.9086, 0.3992], ["O", "2i", 0.2538, 0.0359, 0.7109], ["O", "2i", 0.296, 0.5911, 0.6144], ["O", "2i", 0.3003, 0.1484, 0.2512], ["O", "2i", 0.2961, 0.4754, 0.3271], ["O", "2i", 0.3267, 0.9697, 0.9481], ["O", "2i", 0.3318, 0.254, 0.4972], ["O", "2i", 0.3346, 0.3594, 0.8723], ["O", "2i", 0.3688, 0.4343, 0.1552]], "relaxed_in": "r²SCAN+rVV10", "starting_structure": "a measured one from the Crystallography Open Database"}, "ground_state": {"method": "r²SCAN+rVV10", "program": "our DFT code", "energy_above_hull_meV_per_atom": 3, "magnetic_order": "none"}, "run_times": {"this_property": ["Our DFT code, r²SCAN+rVV10 single point with Bader charges (61 atoms, 72 k-points): 34 s on 16 vCPUs (AMD EPYC)."]}}